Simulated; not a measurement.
{"film": "amorphous InGaZnO₄ of low density (4.75 g/cm³)", "defect": "an added H₂ molecule", "series": "H₂ molecules in amorphous InGaZnO₄ of low density (4.75 g/cm³), from site to site", "method": "Plane-wave PAW DFT in our DFT code, at the one k-point (¼, ¼, ¼) and at the film's own fixed lattice. r²SCAN found the structures, with the middle of a smooth cutoff at 330 eV in the searches and then at 540 eV. HSE06, DD-PBE0 and HISS are single points at those structures, at 510 eV. DD-PBE0 has 1/ε∞ = 0.337 of exact exchange, by the film's calculated ε∞, and HISS is a double range-separated hybrid. An even number of electrons was relaxed without spin, and then tested for a lower magnetic state in r²SCAN, but in the hybrids only at saddles with a narrow gap. \"HSE06, relaxed\" is no single point, but has each structure converged again in HSE06. At each charge DFT relaxed starting structures about the site, and for a full shell that stayed there a learned potential proposed more. The lowest form at the site was taken, which needn't be the lowest in the cell. Where hops were searched, it then settled, step by step, into any lower minimum that it reaches with its electrons kept, either over less than 0.2 eV or, if that minimum is no hop away, by a way no higher than its lowest hop. Values are for the settled form unless they say otherwise. Only intact H₂ was searched, and a split pair may lie lower. Its turning is treated as a harmonic vibration, which is crude in a wide void. A formation energy has the Fermi level at the conduction edge, counts O from ½O₂ and H from ½H₂ at rest, and has Kumagai and Oba's correction for a charge's images. A level (q/q′) is the Fermi level at which those charges tie. Levels are counted from the same method's conduction edge in the perfect cell, with its atoms at rest, so a negative one is in the gap and a positive one in the band. That edge is at Γ, from a 2×2×2 mesh. Electrons that spread over more than a quarter of the atoms are the band's, and give no value. Atoms' shares and charges, lengths and harmonic wavenumbers are r²SCAN's. A free energy adds the ideal gas and three modes for each atom that comes or goes, and no other change in the film's vibrations or edges. To see whether the glass itself had relaxed, each full shell's form was undone, with any missing O put back in the best of up to 25 holes. A form one hop away wasn't, and may include such a gain. It's the end of one of the lowest few hops, and others may end lower. In, Ga and Zn count as bonded to O within 2.65, 2.35 and 2.5 Å, and to H within 2.45, 2.2 and 2.25. A bond to O is broken or made if it passes that by 0.15 Å on both sides. Coordinates are in Å from the O, the vacant site, the H or the middle of two H.", "film's_making": "The film is modelled by 8 cubic, periodic and stoichiometric cells of 168 atoms, with no surface and no hydrogen of their own. A learned potential cooled each from a melt, at 10 K/ps from 1,900 to 700 K, in a swollen box that it then released, which left it less dense, with wider voids. r²SCAN relaxed the cells to zero pressure, though a cube keeps a shear stress of about 1 GPa, and aged them: it put a vacancy (neutral, and +2) or a proton at each O, or a hydride beside each metal atom, relaxed, undid that and relaxed again, and kept any form that was over 0.04 eV lower with no O–O or metal–metal bond. A wider search can still find lower ones. A sputtered or ALD film isn't made so, and its structure may differ.", "known_errors": "At 34 sites r²SCAN's search was repeated with twice the effort and another seed. Of their 60 forms, 49 kept their energy within 0.05 eV. Seven came out lower, by up to 0.4 eV (about 30% of r²SCAN's gap), and four higher, by up to 0.75. Forms in five compositions were relaxed again in cells eight times as large, in r²SCAN at the lower cutoff and with no new search. Some bare vacancies then gave their electrons to the band, and fell by 0.4 to 1.5 eV (30% of r²SCAN's gap or more), so the small cell can hold forms that a film wouldn't. They were all three neutral ones whose filled level lay within 0.3 eV of the conduction edge, three of 13 from there to 0.7, and seven of nine at +1 within 0.6, but none of 13 deeper forms. With electrons kept at the defect, 39 levels moved by 0.05 eV (root mean square; 4% of that gap), and 81 formation energies by 0.06, but 20 others, in which more than five atoms move over 0.5 Å, by 0.18 (15%). At the same structures, 16 r²SCAN levels differed in VASP by 0.04 eV, and 40 formation energies by 0.07 (root mean squares; 3 and 5% of the gap). From each method's conduction edge, 29 levels lay on average 0.57 eV higher in r²SCAN than in the RPA with G₀W₀'s edge, and 0.40 higher in HSE06 (19 and 14% of G₀W₀'s gap). DD-PBE0's and HISS's differed from the RPA's by 2 and 5% of it (root mean squares), though their gaps are 17% wider.", "lab_check": "We found no measured energy of H₂ in such a film, so that is unchecked. In crystalline ZnO, r²SCAN's harmonic H–H stretch was 1.4% under the one that measured lines imply.", "cell": {"atoms": "In24 Ga24 Zn24 O96", "side_Å": 13.91, "film's_density_g/cm³": 4.75}, "site": "cell 2, site 118, an O that was chosen beside its cell's widest void", "cell's_gap_eV": {"r²SCAN": 1.58, "HSE06": 2.71, "DD-PBE0": 4.26, "HISS": 3.59, "HSE06, relaxed": 2.72}, "charges": [{"charge": "0", "starting_structures": "33, of which 9 went to another place or bonding", "hydrogen_is": "H₂", "hydrogen": [{"nearest_O_Å": 2.833, "its_metals": "Zn at 2.09 Å (3 O)", "other_H_Å": 0.761, "Bader_charge_e": -0.04}, {"nearest_O_Å": 2.27, "its_metals": "Zn at 2.18 Å (3 O)", "other_H_Å": 0.761, "Bader_charge_e": 0.07}], "from_the_chosen_site_Å": 4.9, "film's_change": {"furthest_move": "Zn by 0.14 Å"}, "atoms_within_3.5_Å_xyz": "H -0.03 -0.37 0.07; H 0.03 0.37 -0.07; Zn -1.40 0.16 1.56; O 0.08 2.55 -0.71; O -0.39 -0.91 2.83; O -1.81 2.01 1.54; O -3.00 -0.62 1.00; Ga -1.29 3.23 0.31", "H's_wavenumbers_cm⁻¹": [4117, 748, 448, 439, 261, 170], "formation_energy_eV": {"r²SCAN": -0.19, "HSE06": -0.13, "DD-PBE0": -0.14, "HISS": -0.15, "HSE06, relaxed": -0.13}, "a_lower_form_one_hop_away": {"hop": "from H₂ to one H on metal and a hydroxyl", "barrier_in_r²SCAN_eV": 0.37, "formation_energy_eV": {"r²SCAN": -0.34, "HSE06": -0.34, "DD-PBE0": -0.36, "HISS": -0.39, "HSE06, relaxed": -0.35}}, "to_add_for_a_free_energy_eV": {"for its H, against 0.05 bar of H₂": {"100 °C": 0.57, "250 °C": 0.77, "400 °C": 0.97}}}], "notes": ["At charge 0, it settled outside the places or the bonding that were searched, and the values are for where it went."], "note_on_the_runs": "A run of rough relaxations has up to four, with the time of all and the steps of the longest.", "run_times": ["rough r²SCAN relaxations of a search, in our DFT code, 12 runs (168 to 170 atoms): 8 to 37 s each on one H200.", "relaxations with a learned potential, and not DFT (170 atoms): 6 s on one shared H100.", "rough r²SCAN relaxations of a search, in our DFT code (168 atoms): 8 s on one H100.", "r²SCAN relaxation and single point, in our DFT code, 2 runs (168 to 170 atoms): 14 to 16 s each on one H200.", "single points in HSE06, DD-PBE0, HISS, with the search for lower states, in our DFT code, 2 runs (168 to 170 atoms): 40 to 55 s each on one H200.", "HSE06 relaxation and single point, in our DFT code (170 atoms): 29 s on one H100.", "r²SCAN force constants by finite differences, in our DFT code (170 atoms): 17 s on one H200.", "the molecule H₂ in each method, in our DFT code (2 atoms): 55 s on one H200.", "HSE06 relaxation and single point, in our DFT code (168 atoms): 22 s on one H200.", "single points in r²SCAN, HSE06, DD-PBE0, HISS, with the search for lower states, in our DFT code (168 atoms): 138 s on one H200.", "single points in HSE06, with the search for lower states, in our DFT code (168 atoms): 42 s on one H200."]}